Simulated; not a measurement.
{"series": "Ru(MeCp)2* + O* → Ru(MeCp)* + cyclo[C(CH3)(O)CHCHCHCH]* (MeCp is methylcyclopentadienyl, C6H7) on Ru(0001)", "what_changes": "the layer that covers the face", "about": "These values are gathered from the members' own records, and the series may have further members that aren't given here. A pair of members is compared in the methods that have both. The methods disagree on it if two put it in opposite orders, each by more than any stated margin, and it's otherwise too close to tell if one is within that margin. Signs are counted likewise. A percentage is null where the mean size is within the margin. Agreement between methods doesn't show that they're right.", "quantities": [{"quantity": "the top above the reactants, in eV", "methods_and_checks": ["Plane-wave PAW DFT. rev-vdW-DF2 made the structures and vibrations, from starts that learned potentials proposed, and r²SCAN+rVV10, optB88-vdW and RPBE are single points on those structures. optB88-vdW is close kin to rev-vdW-DF2, so their agreement shows little. RPBE has no dispersion, so it binds large fragments too weakly, to the slab and to each other. A star marks what is adsorbed. Energies are electronic, with no zero-point energy unless they say so. PET-MAD ran with D3 dispersion. A covered cell keeps its whole layer, and no barrier to getting through that is counted. Against 15 barriers of small molecules on Ru, Rh, Ir and NiAl, derived from measurements (three are those of functionals that match molecular beams, one of them RPBE), the mean absolute error was 0.41 eV (46% of the mean size) in rev-vdW-DF2, 0.50 (55%) in r²SCAN+rVV10, 0.35 (39%) in optB88-vdW and 0.16 (18%) in RPBE. On average rev-vdW-DF2 put the 7 from the gas 0.56 eV (77%) too low, the 5 splittings on the surface 0.29 eV (31%) too low and the 3 recombinations 0.28 eV (22%) too high. In rev-vdW-DF2, 29 differences between them of over 0.2 eV (0.87 on average) were 58% off, and 86% had the right sign. So rev-vdW-DF2 missed our pass mark (0.2 eV and 25%, with differences under 50% off and 85% right in sign). RPBE met it. Trends between faces are barely tested. No measured case had a halogen, a precursor or a large ligand, or was on Mo or a silicide. That check is of clean faces. Among spectators only two values were checked, water's binding among O on Ru and CO's barrier to burning among O on Rh (with 0.44 of a layer, against the measured 0.5), and the mean absolute error was 0.18 eV (20% of the mean size) in rev-vdW-DF2, 0.33 (37%) in r²SCAN+rVV10, 0.18 (21%) in optB88-vdW and 0.27 (30%) in RPBE. These are too few for a pass."], "members": [{"member": "none", "note": "On the lowest proposed path DFT couldn't converge this step's saddle, so the barrier is only an estimate, which may be too high or too low.", "r²SCAN+rVV10": 1.05, "optB88-vdW": 0.74, "RPBE": 0.53}, {"member": "O*, 12 in the cell, or 7.5 a nm²", "note": "On the lowest proposed path DFT couldn't converge this step's saddle, so the barrier is only an estimate, which may be too high or too low.", "r²SCAN+rVV10": 2.32, "optB88-vdW": 2.15, "RPBE": 2.57}]}]}